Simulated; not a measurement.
{"formula": "Sr3ZnIn3", "space_group": "C2/m", "property": "plasma frequency and Fermi velocity", "method": {"name": "r²SCAN", "program": "The DFT code and BoltzTraP2 26.3.1", "known_error": "In our tests on 28 metals, its plasma frequencies missed the measured ones by 13% in the median and were mostly too high, most of all in the magnets Fe and FeSn, at 1.7 and 2.6 times the measured."}, "notes": ["BoltzTraP2 interpolated the bands from 1009 irreducible k-points. The sums over the Fermi surface are at 300 K, without spin–orbit coupling. The plasma frequency is Drude's, unscreened. All electrons are taken to have one mean free path λ, which isn't calculated. Correlations that make electrons heavier are left out."], "values": {"plasma_frequency_eV": 2.74, "rms_fermi_velocity_1e5_m_per_s": 3.52, "resistivity_times_mean_free_path_1e-16_ohm_m2": 25.8, "lowest_plasma_frequency_eV": 1.75, "highest_plasma_frequency_eV": 3.93, "resistivity_times_mean_free_path_along_best_axis_1e-16_ohm_m2": 13.4, "resistivity_times_mean_free_path_along_worst_axis_1e-16_ohm_m2": 49.7}, "structure": {"cell": {"a": 12.134, "b": 4.793, "c": 16.486, "beta": 110.54}, "sites": [["Sr", "4i", 0.0392, 0, 0.3896], ["Sr", "4i", 0.1053, 0, 0.9204], ["Sr", "4i", 0.251, 0, 0.2331], ["Zn", "4i", 0.255, 0, 0.6057], ["In", "4i", 0.3559, 0, 0.4567], ["In", "4i", 0.3915, 0, 0.9216], ["In", "4i", 0.456, 0, 0.7603]], "relaxed_in": "r²SCAN", "starting_structure": "a calculated one from the Alexandria database"}, "ground_state": {"method": "r²SCAN", "program": "dft", "energy_above_hull_meV_per_atom": 28, "magnetic_order": "none"}, "notes_on_the_results": {"notes": ["The plasma frequency is 3.93 eV along b, 2.00 at 20° from the normal to the bc plane and 1.75 at 8° from [10−1], with a root mean square of 2.74. On their own k-mesh, these sums have 0.75 states per eV and atom at the Fermi level.", "The resistivity times λ is 13.4 × 10⁻¹⁶ Ω m² along b, 46.0 at 3° from [101] and 49.7 at 15° from [10−1], with a harmonic mean of 25.8."]}, "run_times": {"this_property": ["r²SCAN single point with band energies, 7 runs (14 atoms, 120 k-points): from 17 s (bands at 58 k-points) to 76 s (bands at 1,009 k-points) on 16 vCPUs (AMD EPYC), summing to 5.1 min.", "BoltzTraP2, band interpolation and Boltzmann transport, 4 runs (14 atoms, 8 bands): from 3 s (58 irreducible k-points) to 6 s (1,009 irreducible k-points) on 4 vCPUs (AMD EPYC), summing to 16 s.", "Together these used 83 vCPU-minutes."]}}